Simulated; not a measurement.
{"series": "Monolayers with Sn on the site of an anion beside a vacancy on the site of an anion across the layer", "what_changes": "the host", "about": "These values are gathered from the members' own records, and the series may have further members that aren't given here. A pair of members is compared in the methods that have both. The methods disagree on it if two put it in opposite orders, each by more than any stated margin, and it's otherwise too close to tell if one is within that margin. Signs are counted likewise. A percentage is null where the mean size is within the margin. Agreement between methods doesn't show that they're right.", "quantities": [{"quantity": "the neutral defect's formation energy, with every element from its own phase, in eV", "methods_and_checks": ["Plane-wave DFT, of single defects or pairs in free-standing monolayers, in cells of 72 to 252 sites at Γ, with no spin–orbit coupling. Each charge's lowest shape and spin was searched for, and charged cells are corrected to a lone defect. HSE06, r²SCAN+rVV10 and rev-vdW-DF2 are relaxed on their own lattices. The screened hybrid, whose exact exchange follows the sheet's screening, is a single point on HSE06's structure. X_Y is X on a site of Y, v a vacancy, ad an adatom and i an interstitial. The levels missed their lab check, by about 15% of the gap against 12 that were measured on substrates, and ordered those no better than chance. HSE06's type of doping was right in 24 of 26 cases. No formation energy was checked against a measurement."], "members": [{"member": "Sn_S–v_S(across) in SnS₂", "HSE06": 2.36, "r²SCAN+rVV10": 2.75, "rev-vdW-DF2": 1.64}, {"member": "Sn_Se–v_Se(across) in SnSe₂", "note": "The defect overlaps its images, so this value depends on the cell's size. In r²SCAN+rVV10 it moves by +0.13 eV from Γ to the zone's boundary.", "HSE06": 1.52, "r²SCAN+rVV10": 1.84, "rev-vdW-DF2": 0.74}], "agreement": {"margin": 0.1, "all methods": {"on_each_member's_sign": {"agree": 2, "disagree": 0}, "on_each_pair's_order": {"agree": 1, "disagree": 0}}, "r²SCAN+rVV10 against HSE06": {"on_each_member's_sign": {"agree": 2, "disagree": 0}, "on_each_pair's_order": {"agree": 1, "disagree": 0}, "mean_difference": 0.355, "mean_absolute_difference_as_percent_of_the_mean_size": 18.3, "mean_absolute_difference_in_changes_between_members_as_percent_of_their_mean_size": 8.3}, "rev-vdW-DF2 against HSE06": {"on_each_member's_sign": {"agree": 2, "disagree": 0}, "on_each_pair's_order": {"agree": 1, "disagree": 0}, "mean_difference": -0.75, "mean_absolute_difference_as_percent_of_the_mean_size": 38.7, "mean_absolute_difference_in_changes_between_members_as_percent_of_their_mean_size": 7.1}}}, {"quantity": "the (+1/0) level, in eV above the middle of each method's own gap", "methods_and_checks": ["Plane-wave DFT, of single defects or pairs in free-standing monolayers, in cells of 72 to 252 sites at Γ, with no spin–orbit coupling. Each charge's lowest shape and spin was searched for, and charged cells are corrected to a lone defect. HSE06, r²SCAN+rVV10 and rev-vdW-DF2 are relaxed on their own lattices. The screened hybrid, whose exact exchange follows the sheet's screening, is a single point on HSE06's structure. X_Y is X on a site of Y, v a vacancy, ad an adatom and i an interstitial. The levels missed their lab check, by about 15% of the gap against 12 that were measured on substrates, and ordered those no better than chance. HSE06's type of doping was right in 24 of 26 cases. No formation energy was checked against a measurement."], "members": [{"member": "Sn_S–v_S(across) in SnS₂", "note": "HSE06's gap is 2.52 eV. At the charge +1 the same atoms were 0.4 eV lower as another defect, in r²SCAN+rVV10's rough search, though against the neutral state the counted one then gained most of that in the main cell.", "HSE06": -0.1, "screened hybrid": -0.08, "r²SCAN+rVV10": -0.07, "rev-vdW-DF2": -0.18}, {"member": "Sn_Se–v_Se(across) in SnSe₂", "note": "HSE06's gap is 1.52 eV.", "HSE06": -0.15, "screened hybrid": -0.12, "r²SCAN+rVV10": -0.11, "rev-vdW-DF2": -0.19}], "agreement": {"margin": 0.1, "all methods": {"on_each_member's_sign": {"agree": 1, "disagree": 0, "too_close_to_tell": 1}, "on_each_pair's_order": {"agree": 0, "disagree": 0, "too_close_to_tell": 1}}, "screened hybrid against HSE06": {"on_each_member's_sign": {"agree": 1, "disagree": 0, "too_close_to_tell": 1}, "on_each_pair's_order": {"agree": 0, "disagree": 0, "too_close_to_tell": 1}, "mean_difference": 0.025, "mean_absolute_difference_as_percent_of_the_mean_size": 20.0, "mean_absolute_difference_in_changes_between_members_as_percent_of_their_mean_size": null}, "r²SCAN+rVV10 against HSE06": {"on_each_member's_sign": {"agree": 1, "disagree": 0, "too_close_to_tell": 1}, "on_each_pair's_order": {"agree": 0, "disagree": 0, "too_close_to_tell": 1}, "mean_difference": 0.035, "mean_absolute_difference_as_percent_of_the_mean_size": 28.0, "mean_absolute_difference_in_changes_between_members_as_percent_of_their_mean_size": null}, "rev-vdW-DF2 against HSE06": {"on_each_member's_sign": {"agree": 1, "disagree": 0, "too_close_to_tell": 1}, "on_each_pair's_order": {"agree": 0, "disagree": 0, "too_close_to_tell": 1}, "mean_difference": -0.06, "mean_absolute_difference_as_percent_of_the_mean_size": 48.0, "mean_absolute_difference_in_changes_between_members_as_percent_of_their_mean_size": null}}}]}